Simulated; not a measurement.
{"formula": "ScCl4", "space_group": "C2/m", "property": "Bader charges", "method": {"name": "r²SCAN+rVV10, with Bader's analysis of the density", "program": "our DFT code", "known_error": "In our tests on over 100 crystals, our DFT code's and VASP's mean charges of an element differed by 0.01 e in the median, and by about 0.3 e at most, in perchlorates, where our DFT code's match a calculation with all the electrons."}, "notes": ["Sites are numbered by element in the order of the structure's list, and are given only where an element's atoms differ by 0.05 e or more.", "A Bader charge is not an oxidation state: in a salt it's usually smaller, and in an alloy it also counts how the atoms share the space.", "Our own script averages the atoms' charges, and gives any maximum of the density on a bond between two like atoms of a non-metal or metalloid to those atoms.", "The remaining notes are on the crystal's structure and ground state.", "The gap of a halide in r²SCAN+rVV10 is typically 25 to 35% too narrow, by our tests."], "structure": {"cell": {"a": 6.372, "b": 11.004, "c": 8.784, "beta": 101.04}, "sites": [["Sc", "4g", 0, 0.1674, 0], ["Cl", "4i", 0.0986, 0, 0.8365], ["Cl", "4i", 0.3501, 0, 0.5171], ["Cl", "8j", 0.1369, 0.3201, 0.8351]], "relaxed_in": "r²SCAN+rVV10", "starting_structure": "a calculated one from the Open Quantum Materials Database"}, "values": {"mean_charges_e": {"Sc": 2.01, "Cl": -0.5}, "charges_of_unlike_sites_e": {"Cl1": -0.67, "Cl2": 0.0, "Cl3": -0.67}, "mean_basin_volumes_Å3": {"Sc": 9.5, "Cl": 30.8}}, "ground_state": {"method": "r²SCAN+rVV10", "program": "our DFT code", "energy_above_hull_meV_per_atom": 36, "magnetic_order": "none"}, "notes_on_the_results": {"notes": ["The basins leave out 12% of the cell, where the density is under 0.001 electrons per bohr³."]}, "run_times": {"this_property": ["Our DFT code, r²SCAN+rVV10 single point with Bader charges (10 atoms, 144 k-points): 9 s on 16 vCPUs (Intel Xeon)."]}}